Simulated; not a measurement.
{"formula": "AgPS", "space_group": "Pnma", "property": "orbital make-up of the electronic states", "method": {"name": "r²SCAN, with Löwdin's projections of the states", "program": "our DFT code", "known_error": "In our tests on 61 crystals, our DFT code and VASP agreed within 0.05 eV on a centre and 1 point on a share nine times in ten, but another choice of orbitals often changes a share by 10 to 60% of itself, and typically moves a centre by 0.1 eV, or by 0.3 for an early metal's d and 0.7 for a metal's p."}, "notes": ["Our DFT code projects the states on free atoms' orbitals, made orthogonal by Löwdin's method, and our own script averages over energy, so counts and shares are approximate.", "A shell's centre is the mean energy of the middle 80% of its filled states, over all its element's atoms, and its marks are the means around their 10% and 90% points. Its count includes its share of the bonds, so a formally empty shell has one too.", "Energies are from the valence-band top, and states are counted down to −12 eV, or −17 for P 3p and S 3p. A shell may have gaps between its marks, so its centre is a mean and needn't be a level. Weight in a distant band can pull a mark far out, and the centre too.", "The shares of the highest filled and the lowest empty state are means over any states that are degenerate with them. Those within 0.3 eV can differ, since a flatter band nearby can outweigh that state.", "The rest of the states lies in shells that aren't named, such as most elements' outer s, or in no orbital, as between the atoms. Most metals' empty p shells aren't projected on, so their neighbours' counts and shares take in part of that weight.", "The remaining notes are on the crystal's structure and ground state.", "r²SCAN puts Cu's and Ag's filled d levels too high, so such a compound's gap is typically 0.6 to 1.1 eV too narrow, and can close."], "structure": {"cell": {"a": 11.992, "b": 3.542, "c": 5.877}, "sites": [["Ag", "4c", 0.1468, 0.25, 0.0913], ["P", "4c", 0.0013, 0.25, 0.3738], ["S", "4c", 0.3428, 0.25, 0.2666]], "relaxed_in": "r²SCAN", "starting_structure": "a calculated one from the Alexandria database"}, "values": {"filled_shells": {"Ag 4d": {"electrons_per_atom": 9.8, "centre_eV": -4.27, "lower_mark_eV": -5.6, "upper_mark_eV": -2.6}, "P 3p": {"electrons_per_atom": 3.2, "centre_eV": null, "lower_mark_eV": null, "upper_mark_eV": -1.7}, "S 3p": {"electrons_per_atom": 4.7, "centre_eV": -3.89, "lower_mark_eV": -7.1, "upper_mark_eV": -1.1}}, "shares_within_0.3_eV_of_the_valence_band_top_percent": {"S 3p": 73, "Ag 4d": 13, "P 3p": 11, "the rest": 4}, "shares_within_0.3_eV_of_the_conduction_band_bottom_percent": {"P 3p": 60, "S 3p": 6, "Ag 4d": 2, "the rest": 32}, "shares_of_the_highest_filled_state_percent": {"S 3p": 74, "Ag 4d": 13, "P 3p": 10, "the rest": 2}, "shares_of_the_lowest_empty_state_percent": {"P 3p": 57, "S 3p": 8, "Ag 4d": 2, "the rest": 32}}, "ground_state": {"method": "r²SCAN", "program": "our DFT code", "energy_above_hull_meV_per_atom": 35, "magnetic_order": "none"}, "notes_on_the_results": {"notes": ["Part of P 3p lies far down, among the s bands, which pull its lower mark down to −11.7 eV, and can pull its centre too, which comes out at −5.55 eV, so neither is given as a value."]}, "run_times": {"this_property": ["Our DFT code, r²SCAN single point with density of states (12 atoms, 120 k-points, 800-point k-mesh for the density of states): 15 s on 16 vCPUs (AMD EPYC)."]}}